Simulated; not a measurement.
{"formula": "Zr5Ir6Zn", "space_group": "Immm", "property": "Mössbauer parameters", "of": {"nucleus": "193Ir"}, "method": {"name": "r²SCAN", "program": "dft", "known_error": "These runs use's own PAW data, which differ from the ground state's."}, "notes": ["Spin–orbit coupling is left out, which can move the gradients at and beside Ir. In our tests it moved some heavy elements' by next to nothing, and Bi's in Bi₂Se₃ by over half."], "structure": {"cell": {"a": 4.337, "b": 7.201, "c": 13.092}, "sites": [["Zr", "2a", 0, 0, 0], ["Zr", "4i", 0, 0, 0.34], ["Zr", "4j", 0.5, 0, 0.1638], ["Ir", "4h", 0, 0.2434, 0.5], ["Ir", "8l", 0, 0.257, 0.1669], ["Zn", "2d", 0.5, 0, 0.5]], "relaxed_in": "r²SCAN", "starting_structure": "a calculated one from the Alexandria database"}, "values": {"sites": {"Ir1": {"isomer_shift_mm_per_s": 0.95, "quadrupole_splitting_mm_per_s": 0.39, "Vzz_1e21_V_per_m2": 2.46, "asymmetry": 0.44, "Vzz_axis": "along b"}, "Ir2": {"isomer_shift_mm_per_s": 1.05, "quadrupole_splitting_mm_per_s": 1.39, "Vzz_1e21_V_per_m2": 8.96, "asymmetry": 0.11, "Vzz_axis": "at 52° to its shortest bond (to Zr)"}}, "mean_isomer_shift_mm_per_s": 1.02}, "ground_state": {"method": "r²SCAN", "program": "dft", "energy_above_hull_meV_per_atom": 79, "magnetic_order": "none"}, "notes_on_the_results": {"notes": ["The parameters are for atoms at rest. Velocities are for the γ ray of 73 keV. The splitting has the sign of eQVzz, for the ground level's tabulated quadrupole moment Q of +751 mb (Stone, IAEA, INDC(NDS)-0833, 2021). A site's number counts its element's sites in the structure's order.", "By Löwdin's projections in the DFT code, Ir1's d orbitals hold 8.07 electrons, and dxy + dx²−y² − (dxz + dyz)/2 − dz² is −0.09, with z along the axis of Vzz; Ir2's d orbitals hold 8.04 electrons, and dxy + dx²−y² − (dxz + dyz)/2 − dz² is −0.08, with z along the axis of Vzz. These counts move charge from anions to cations, so they compare only between sites with like neighbours, and to about 0.03 electron. A positive imbalance makes Vzz more positive, but uneven p orbitals, which aren't counted, often outweigh it.", "The isomer shift is against Ir metal, from the density at the nucleus by a straight line that is fitted to the measured shifts of 7 sites. So few sites make the known error itself unsure, and five of them are complex ions, which we calculated in salts of our own choice."]}, "run_times": {"this_property": ["r²SCAN single point with electric field gradients (12 atoms, 960 k-points): 93 s on 4 vCPUs (Intel Xeon).", "r²SCAN single point with electric field gradients on a coarser k-mesh as a check (12 atoms, 480 k-points): 66 s on 4 vCPUs (Intel Xeon).", "r²SCAN single point (12 atoms, 480 k-points): 15 s on 16 vCPUs (Intel Xeon).", "Together these used 15 vCPU-minutes."]}}